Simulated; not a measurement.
{"formula": "K3U4O12", "space_group": "R-3m", "property": "orbital make-up of the electronic states", "method": {"name": "r²SCAN+U (U = 1 eV on uranium), with Löwdin's projections of the states", "program": "dft", "known_error": "We haven't tested it with a U on an f shell, and without a U another choice of orbitals often changes a share by 10 to 60% of itself, and typically moves a centre by 0.1 eV, or by 0.3 for an early metal's d and 0.7 for a metal's p."}, "notes": ["The DFT code projects the states on free atoms' orbitals, made orthogonal by Löwdin's method, and our own script averages over energy, so counts and shares are approximate.", "A shell's centre is the mean energy of the middle 80% of its filled states, over all its element's atoms, and its marks are the means around their 10% and 90% points. Its count includes its share of the bonds, so a formally empty shell has one too.", "What a shell has below the lowest energy that is counted, as in the 2s bands of N, O and F, is left out, so its count can be short.", "Energies are from the valence-band top, and states are counted down to −12 eV, or −17 for K 3p. A shell may have gaps between its marks, so its centre is a mean and needn't be a level. Weight in a distant band can pull a mark far out, and the centre too.", "The U lowers the filled states of the shell that it acts on and raises the empty ones, so these figures depend on its size.", "In reality the 5f states of U are much changed by spin–orbit coupling and by correlation, which are left out, so their figures are only a rough guide.", "The shares of the highest filled and the lowest empty state are means over any states that are degenerate with them. Those within 0.3 eV can differ, since a flatter band nearby can outweigh that state.", "Most metals' empty p shells aren't projected on, so their neighbours' counts and shares take in part of that weight.", "The d shell of U is wide enough to take in part of the neighbours' states, so its weight in the filled states can be too high.", "The remaining notes are on the crystal's structure and ground state.", "The ground state's moments on uranium are the spins alone, without the orbital moments that spin–orbit coupling brings. The real moments on uranium, and their order, may be quite different, or they may vanish.", "In our tests on UO₂, CeO₂ and CeF₃, the gap in r²SCAN+U was about 1 to 3 eV too narrow (against the measured gaps in Chen and Kaltsoyannis, J. Phys. Chem. C 126, 11426, 2022; Lukens et al., Chemical Science, 2023; and Itoh et al., Journal of Luminescence, 2009).", "With spin–orbit coupling a gap in r²SCAN+U is usually too narrow, so it needn't be nearer the real one than the gap without.", "r²SCAN+U can choose the wrong magnetic order, or give one to a crystal that really has none.", "With a U, an order of the f orbitals can distort a crystal far more than it really does."], "caution": "The crystal's structure or ground state is in some doubt; see the notes after the results.", "values": {"filled_shells": {"K 3p": {"electrons_per_atom": 6.0, "centre_eV": -12.62, "lower_mark_eV": -12.7, "upper_mark_eV": -12.6}, "U 6d": {"electrons_per_atom": 1.6, "centre_eV": -3.77, "lower_mark_eV": -4.8, "upper_mark_eV": -2.6}, "U 5f": {"electrons_per_atom": 2.5, "centre_eV": -1.84, "lower_mark_eV": -3.5, "upper_mark_eV": 0.0}, "O 2p": {"electrons_per_atom": 4.6, "centre_eV": -2.78, "lower_mark_eV": -4.3, "upper_mark_eV": -1.5}}, "shares_within_0.3_eV_of_the_valence_band_top_percent": {"U 5f": 99}, "shares_within_0.3_eV_of_the_conduction_band_bottom_percent": {"U 5f": 99}, "shares_of_the_highest_filled_state_percent": {"U 5f": 99}, "shares_of_the_lowest_empty_state_percent": {"U 5f": 100}}, "structure": {"cell": {"a": 12.066, "c": 7.417}, "sites": [["K", "9d", 0.5, 0, 0.5], ["U", "3a", 0, 0, 0], ["U", "9e", 0.5, 0, 0], ["O", "18g", 0.2557, 0, 0.5], ["O", "18h", 0.0829, 0.9171, 0.1559]], "relaxed_in": "r²SCAN+U (U = 1 eV on uranium)", "starting_structure": "a calculated one from the Alexandria database"}, "ground_state": {"method": "r²SCAN+U", "program": "dft", "energy_above_hull_meV_per_atom": 23, "magnetic_order": "antiferromagnetic"}, "notes_on_the_results": {"notes": ["The highest energy at which K 3p holds most of the states is −12.54 eV, and the next band begins 7.15 eV above that.", "The remaining notes are on the crystal's structure and ground state.", "The crystal's relaxation began in space group Im-3m with 19 atoms in the primitive cell, and didn't keep that symmetry.", "The electrons with a U may settle in several states, and this is the lowest that a search found in this cell.", "The ground state's band edges weren't searched for again with spin–orbit coupling, so its gap with that may be too wide."]}, "run_times": {"this_property": ["r²SCAN+U single point with density of states (38 atoms, 3×3×3 k-mesh, 7×7×7 k-mesh for the density of states, spin-polarised): 1.8 min on 16 vCPUs (Intel Xeon)."]}}